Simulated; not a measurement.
{"formula": "Ag2SnTe2Se", "space_group": "Cmc2_1", "property": "point defect", "of": {"defect": "N on Te's site"}, "method": {"name": "r²SCAN+rVV10 supercell at one k-point, searched from several starting structures in PBEsol, corrected for its size, and set against HSE06's band edges", "program": "VASP 6.6.1, with our DFT code for the band edges and the permittivity, and pydefect 0.10.1 for the correction", "known_error": "Twenty-four acceptors' levels were 0.26 eV from measured ones on average, and mostly too deep; formation energies were 0.5 eV off for Schottky and Frenkel pairs, nearly all in halides, and a like calculation of neutral oxygen vacancies was 0.8 eV off."}, "notes": ["Charges from +1 to −1 were calculated, in a supercell of 48 atoms whose images lie 10.5 Å apart. There, at one mean-value k-point, away from Γ, VASP relaxed eight defect structures with PBEsol, and then, with r²SCAN+rVV10, the best at each charge that the defect held. A relaxation stops, often at its first step in the second functional, once it is predicted to gain under 4 meV more in the first or 8 meV in the second, and that gain is counted. One that runs out of steps may have up to 50 meV left. The size correction (after Kumagai and Oba) uses a static permittivity of 12.0 to 14.3 by axis, from our DFT code's perturbation theory with r²SCAN. That functional gives this crystal a direct gap of only 0.20 eV, so the permittivity is a rough one, from a coarse k-mesh that avoids the points of high symmetry.", "Only the nearest neighbours are listed, so longer bonds may be left out.", "The remaining notes are on the crystal's structure and ground state.", "The ground state's two gaps alone don't show whether spin–orbit coupling has inverted the bands.", "r²SCAN+rVV10 puts Cu's and Ag's filled d levels too high, so such a compound's gap is typically 0.6 to 1.1 eV too narrow, and can close."], "caution": "Some of these results are doubtful; see the notes after them.", "values": {"host_band_gap_eV": 0.54, "stable_charges": [0, -1], "transition_levels": [{"charges": "0/-1", "above_valence_band_eV": 0.08, "below_conduction_band_eV": 0.45, "kind": "shallow acceptor"}], "formation_energy_with_fermi_level_at_valence_band_top_eV": {"0": 3.81, "-1": 3.9}, "formation_energy_with_fermi_level_in_mid_gap_eV": 3.63, "growth_for_these_energies": {"favours_the_defect": "most", "chemical_potentials_from_elements_at_0_K_eV": {"N": -1.03, "Te": 0.0}, "in_equilibrium_with": ["the phases into which the crystal would decompose, in its place", "N₂ gas at 1000 K and 1 bar", "elemental Te"]}}, "structure": {"cell": {"a": 13.449, "b": 7.629, "c": 7.246}, "sites": [["Ag", "8b", 0.1559, 0.1683, 0], ["Sn", "4a", 0, 0.3402, 0.494], ["Te", "8b", 0.1681, 0.1746, 0.379], ["Se", "4a", 0, 0.3385, 0.8631]], "relaxed_in": "r²SCAN+rVV10", "starting_structure": "a calculated one from the Alexandria database"}, "ground_state": {"method": "r²SCAN+rVV10", "program": "our DFT code", "energy_above_hull_meV_per_atom": 58, "magnetic_order": "none"}, "notes_on_the_results": {"notes": ["Aligned by the mean electrostatic potential, HSE06's valence-band top lies 0.27 eV below r²SCAN+rVV10's, and its conduction-band bottom 0.11 eV above r²SCAN+rVV10's, whose gap is 0.16 eV with the supercell's settings. These values leave out spin–orbit coupling, which narrows the ground state's gap by 0.09 eV. Unless it is said below, a deep level stays put while those edges move, so its depth changes by that edge's shift.", "The level (0/−1) is shallow: no deeper state of its hole was found by a search that began in PBEsol, and a hydrogen-like model with a calculated band mass of 1 free-electron masses binds it by roughly 0.082 eV.", "At a charge of −1, it has 1 Sn at 1.99 Å and 3 Ag at 2.16 to 2.20 Å, where Te had 1 Sn at 2.72 Å and 3 Ag at 2.75 to 2.79 Å, and lies 0.4 Å off the site, and one Ag atom has moved 1.0 Å towards the defect's site.", "These energies put the crystal 58 meV per atom above its competing phases of other formulas, so it is taken as level with them, which narrows the chemical potentials' range or fixes them.", "N₂ is taken as no richer than at 1000 K and 1 bar, and all else is at 0 K. No growth is in equilibrium with so unstable a crystal. Its own atoms' chemical potentials are on average 0.06 eV higher than those that are used, and one element's may be many times that, which would shift the formation energies, but not the levels."]}, "run_times": {"this_property": ["Our DFT code, r²SCAN single point, 2 runs (12 atoms): 32 s (36 k-points) and 43 s (5×5×5 k-mesh) on 4 vCPUs (Intel Xeon).", "Our DFT code, r²SCAN single point with band energies, 2 runs (12 atoms, 72 k-points): 37 s (bands at 11 k-points) and 3.5 min (bands at 76 k-points) on 4 vCPUs.", "Our DFT code, HSE06 single point with band energies, 2 runs (12 atoms, 48 k-points): 4.6 min (bands at 2 k-points) and 5.1 min (bands at 4 k-points) on 16 vCPUs (AMD EPYC).", "Our DFT code, HSE06 single point (12 atoms, 48 k-points): 3.4 min on 16 vCPUs (AMD EPYC).", "Our DFT code, r²SCAN single point with band energies (12 atoms, 64 k-points, bands at 4 k-points): 21 s on 4 vCPUs (AMD EPYC).", "Our DFT code, r²SCAN DFPT permittivity and Born charges with their ground state (12 atoms, 3×3×3 k-mesh): 3.4 min on 16 vCPUs (AMD EPYC).", "Our DFT code, r²SCAN DFPT Γ-point phonons with their ground state (12 atoms, 3×3×3 k-mesh): 40 min on 16 vCPUs (AMD EPYC).", "pydefect, finite-size charge corrections, 7 runs: 2 to 3 s each on 4 vCPUs (AMD EPYC), summing to 15 s.", "Its runs, timed or not, include those on the perfect crystal, and any on an element, but not those behind its hull of competing phases."]}}